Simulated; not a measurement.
{"formula": "RuSiP3O11", "space_group": "R-3c", "property": "effective masses", "method": {"name": "r²SCAN without spin–orbit coupling or phonons, as the bare bands' conductivity masses, averaged over each edge's carriers at 300 K", "program": "The DFT code and BoltzTraP2 26.3.1", "known_error": "We have no test on magnets or on bands as narrow as its electrons' and holes', whose masses depend strongly on the functional, and whose real carriers often hop as small polarons."}, "notes": ["A carrier's mass is the harmonic mean over directions.", "The distance to the next band is the least at one k-point, among the states within 0.1 eV of the edge.", "The moments are held in their order, which a real crystal may have lost at 300 K. Another order, even of nearly the same energy, can halve or double a heavy mass.", "Values are capped at 50 mₑ. A heavier mass is only rough, and the interpolation's noise can make it far too light.", "Coordinates of k are in the reciprocal axes of the conventional cell.", "The remaining notes are on the crystal's structure and ground state.", "r²SCAN can choose the wrong magnetic order, or give one to a crystal that really has none."], "caution": "Some of these results are doubtful; see the notes after them.", "structure": {"cell": {"a": 8.275, "c": 39.4}, "sites": [["Ru", "12c", 0, 0, 0.1588], ["Si", "12c", 0, 0, 0.04], ["P", "36f", 0.0012, 0.2956, 0.2865], ["O", "6b", 0, 0, 0], ["O", "18e", 0.2104, 0, 0.25], ["O", "36f", 0.0484, 0.2048, 0.5532], ["O", "36f", 0.0884, 0.2241, 0.8727], ["O", "36f", 0.096, 0.2315, 0.1891]], "relaxed_in": "r²SCAN", "starting_structure": "a calculated one from the Materials Project"}, "values": {"electron_mass_mₑ": "over 50", "electron_masses_by_direction_mₑ": {"in the ab plane": 46, "along c": "over 50"}, "electron_density_of_states_mass_mₑ": 15, "effective_density_of_conduction_states_at_300_K_per_cm3": 1.4e+21, "conduction_bottom_at": "Γ", "distance_to_the_next_conduction_band_of_its_spin_eV": 0.0, "hole_mass_mₑ": 11, "hole_masses_by_direction_mₑ": {"in the ab plane": 7.6, "along c": "over 50"}, "hole_density_of_states_mass_mₑ": 9.8, "effective_density_of_valence_states_at_300_K_per_cm3": 7.7e+20, "valence_top_at": "near k = (0.33, 0.33, 0)", "distance_to_the_next_valence_band_of_its_spin_eV": 0.02}, "ground_state": {"method": "r²SCAN", "program": "dft", "energy_above_hull_meV_per_atom": 19, "magnetic_order": "antiferromagnetic", "kind_of_order_is_decided_in_this_method": false}, "notes_on_the_results": {"notes": ["Electrons, whose edge lies at Γ: 46.0 mₑ in the ab plane and 12000 along c, with a harmonic mean of 69. Their density-of-states mass, with all bands and valleys, is 14.9 mₑ. At the edge's own wavevector, the next band of its spin lies 0.03 eV higher. Among the states within 0.1 eV of the edge, that vertical distance falls to zero.", "Holes, whose edge lies at a point near k = (0.33, 0.33, 0): 7.61 mₑ in the ab plane and over 100000 along c, with a harmonic mean of 11.4. Their density-of-states mass, with all bands and valleys, is 9.78 mₑ. At the edge's own wavevector, the next band of its spin lies 0.18 eV lower. Among the states within 0.1 eV of the edge, that vertical distance falls to about 0.02 eV.", "HSE06 puts the conduction bottom at zone-boundary point k = (0, 0, 1.5), so the electrons' masses may differ from these.", "The gap of these bands, 0.73 eV, is well under HSE06's, 2.49, so their edges may be other states than the real ones, or have other shapes.", "The remaining notes are on the crystal's structure and ground state.", "The magnetic order is undecided, since the lowest states are too close to rank with confidence.", "Without a U, the gap in r²SCAN of a compound with moments on an open d shell can be several times too narrow.", "The ground state leaves out spin–orbit coupling, which is strong on Ru, and can change or remove the moments, and with them the order and any gap."]}, "run_times": {"this_property": ["r²SCAN single point with band energies, 5 runs (64 atoms, 64 k-points, spin-polarised): from 33 s (bands at 2 k-points) to 5.5 min (bands at 320 k-points) on 16 vCPUs (AMD EPYC), summing to 15 min.", "BoltzTraP2, band interpolation and Boltzmann transport (64 atoms, 16 bands, 124 irreducible k-points): 5 s on 4 vCPUs (AMD EPYC).", "Together these used 4.0 vCPU-hours."]}}